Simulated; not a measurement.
{"formula": "NaSbS2", "space_group": "C2/c", "property": "an insulator's gap by self-consistent GW, with excitons in the screening", "method": {"name": "QSGW with the vertex, starting from the crystal as relaxed in r²SCAN", "program": "VASP 6.6.1; our DFT code", "as_run": ["QSGW with the vertex, by VASP on top of our DFT code's G₀W₀, on the structure that r²SCAN relaxed in our DFT code, without spin–orbit coupling or phonons. Starting from HSE06, the levels and orbitals are iterated in both G and the screening, first plainly and then with the attraction between electrons and holes in the screening."], "by_quantity": ["band gap, least direct gap: QSGW with the vertex"], "in_general": "Quasiparticle self-consistent GW, with a vertex that adds the attraction between electrons and holes to its screening, and so removes most of plain QSGW's excess. A like method missed measured gaps by 0.3 eV on average over 101 crystals (Großmann and colleagues, 2025). Spin–orbit coupling and phonons, which both narrow gaps, are left out. Our DFT code calculates the first step and VASP the further cycles. Our own scripts extrapolate the first step in plane waves and k-points, add the cycles' change, corrected for their coarse mesh, and interpolate onto denser bands.", "caveats": ["The vertex's step is from 8 k-points, with 24 filled bands and 52 empty ones. The numerical error is about ±0.14 eV, its largest part from the vertex's bands and cycles.", "It was published in P-1, but has C2/c within 0.1 Å."]}, "notes": ["QSGW with the vertex, by VASP on top of our DFT code's G₀W₀, on the structure that r²SCAN relaxed in our DFT code, without spin–orbit coupling or phonons. Starting from HSE06, the levels and orbitals are iterated in both G and the screening, first plainly and then with the attraction between electrons and holes in the screening.", "The attraction between electrons and holes makes the electrons screen more strongly, and that is what narrows the gap."], "structure": {"cell": {"a": 8.285, "b": 8.328, "c": 6.863, "beta": 124.58}, "sites": [["Na", "4e", 0, 0.1343, 0.25], ["Sb", "4e", 0, 0.6015, 0.25], ["S", "8f", 0.2213, 0.4114, 0.2407]], "relaxed_in": "r²SCAN", "starting_structure": "a measured one from the Crystallography Open Database"}, "values": {"band_gap_by_QSGW_with_the_vertex_in_eV": 2.07, "least_direct_gap_by_QSGW_with_the_vertex_in_eV": 2.07}, "notes_on_the_results": {"notes": ["Band gap by QSGW with the vertex: 2.07 eV, direct, at the zone-boundary point k = (0, 1, 0). Other k-points, in another valley or along a flat band, lie so near an edge in energy that whether the gap is direct is too close to tell. Taken at face value, the conduction band is 0.03 eV higher at a point near k = (0.95, 0, −0.54) than at the zone-boundary point k = (0, 1, 0). Here k is in the reciprocal axes of the conventional cell.", "Between the two edge states HSE06 gives a gap of 1.59 eV, one step of GW from it gives 2.14, QSGW gives 2.31 and QSGW with the vertex gives 2.07.", "Spin–orbit coupling narrows r²SCAN's gap by 0.05 eV, which isn't included."], "on_the_method": {"uncertainty_of_the_calculation": {"band gap": "0.14 eV"}}}, "run_times": {"this_calculation": ["Our DFT code, G₀W₀@HSE06 quasiparticle energies with their ground state (8 atoms, 36 k-points, 479 bands, 100 eV screening cutoff): 48 s on 16 vCPUs (AMD EPYC).", "Our DFT code, G₀W₀@HSE06 quasiparticle energies with their ground state (8 atoms, 72 k-points, 479 bands, 100 eV screening cutoff): 54 s on 60 vCPUs (AMD EPYC).", "Our DFT code, G₀W₀@r²SCAN quasiparticle energies with their ground state, 3 runs (8 atoms, 4 k-points): from 13 s (479 bands, 100 eV screening cutoff) to 25 s (980 bands, 165 eV screening cutoff) on 4 vCPUs (AMD EPYC), summing to 55 s.", "Our DFT code, G₀W₀@r²SCAN quasiparticle energies with their ground state (8 atoms, 4 k-points, 1,898 bands, 260 eV screening cutoff): 27 s on 16 vCPUs (AMD EPYC).", "Our DFT code, r²SCAN single point with band energies, 2 runs (8 atoms, 4×4×4 k-mesh): 10 s (bands at 1 k-point) and 19 s (bands at 49 k-points) on 4 vCPUs (Intel Xeon).", "Our DFT code, r²SCAN+SOC single point with band energies (8 atoms, 4×4×4 k-mesh, with a search for the band edges over many further k-points): 23 s on 16 vCPUs (AMD EPYC)."]}}